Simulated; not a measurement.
{"formula": "MgGaMoO4", "space_group": "Imma", "property": "relaxed structure and formation energy", "method": {"name": "r²SCAN+U (U = 2.7 eV on Mo)", "program": "our DFT code", "known_error": "On oxides and halides with a U in our tests, it missed measured formation enthalpies by 0.03 eV per atom and volumes by 1% on average. Its competing phases and elements may have used any of our builds. Put on one zero, their energies agreed within 0.13 meV per atom in nine of ten, but about one magnetic run in fifty ended in another state."}, "notes": ["A learned potential took the relaxation's first steps, and DFT finished it. No distortion of lower symmetry was looked for, except any that an order of spins or orbitals brings, so the crystal may be unstable against one.", "The hull is built from a list of measured and predicted phases of these elements, in the same method. Most of those were relaxed by a learned potential and then loosely by DFT, which in a few left the potential's cell as it was.", "The energies of the metals with a U, and of O₂, F₂ and Cl₂, each have a shift that is fitted to measured formation enthalpies.", "A label such as O1 counts that element's sites, in the structure's order.", "The formation energy is relative to hcp Mg, α-Ga, Mo's fitted energy and O₂'s fitted energy.", "Our list of phases has no other structure of this formula, so none was compared.", "In r²SCAN+U, our DFT code puts Mo₂O₃, of which our lists have no measured sample, 0.2 eV per Mo below a mixture of Mo and MoO₂, with the metal at its fitted energy. VASP, whose U acts on other orbitals, puts it 0.1 eV above. So the energy of a reaction in which trivalent Mo changes its valence is unsure by a few tenths of an eV per Mo, which can bear on the energy above the hull.", "Its gap is called direct or indirect in the zone of the magnetic cell, which is twice as large as the crystal's primitive cell and folds its bands.", "The gap in r²SCAN+U may be too narrow, but a U on Mo or W can also open a gap in a crystal that is really a metal.", "r²SCAN+U can choose the wrong magnetic order, or give one to a crystal that really has none."], "caution": "Some of these results are doubtful; see the notes after them.", "structure": {"cell": {"a": 5.904, "b": 6.056, "c": 8.593}, "sites": [["Mg", "4a", 0, 0, 0], ["Ga", "4e", 0, 0.25, 0.62], ["Mo", "4c", 0.25, 0.25, 0.25], ["O", "8h", 0, 0.004, 0.7541], ["O", "8i", 0.2413, 0.25, 0.0038]], "relaxed_in": "r²SCAN+U (U = 2.7 eV on Mo)", "before_relaxation": {"source": "a calculated one from the Alexandria database", "space_group": "Imma", "cell": {"a": 5.842, "b": 6.2, "c": 8.772}, "sites": [["Mg", "4a", 0, 0, 0], ["Ga", "4e", 0, 0.25, 0.6201], ["Mo", "4c", 0.25, 0.25, 0.25], ["O", "8h", 0, 0.0069, 0.7536], ["O", "8i", 0.2401, 0.25, 0.0055]]}}, "values": {"formation_energy_eV_per_atom": -2.371, "energy_above_hull_meV_per_atom": 0, "band_gap_eV": 2.7, "gap_is_direct": false, "least_direct_gap_eV": 3.06, "density_g_per_cm3": 5.49, "volume_Å3_per_atom": 10.97, "magnetic_order": "antiferromagnetic", "kind_of_order_is_decided_in_this_method": true, "net_moment_μB_per_formula_unit": 0.0, "dimensions_of_bonding": 3, "is_polar": false, "nearest_neighbours_Å": {"Ga–O": 1.86, "Mg–O": 2.08, "Mo–O": 2.12}, "neighbours": {"Mg": "6 O (4 at 2.08 and 2 at 2.11 Å) [MgO₆ octahedron, angles 87 to 93°]", "Ga": "4 O (2 at 1.86 and 2 at 1.88 Å) [GaO₄ tetrahedron]", "Mo": "6 O (2 at 2.12 and 4 at 2.13 Å) [MoO₆ octahedron]", "O1": "1 Ga at 1.88 Å, 1 Mg at 2.11 Å and 2 Mo at 2.13 Å", "O2": "1 Ga at 1.86 Å, 2 Mg at 2.08 Å and 1 Mo at 2.12 Å"}, "shortest_distances_of_other_pairs_Å": {"Mo–Mo": 2.95, "Mg–Mo": 3.01, "Mg–Mg": 3.03, "Mg–Ga": 3.47, "Ga–Mo": 3.51, "Ga–Ga": 3.66}, "lowest_mixture_of_other_formulas": [{"formula": "MgGa2O4", "space_group": "P4_122", "share_of_atoms": 0.5, "formation_energy_eV_per_atom": -2.477, "structure_is_from": "OQMD"}, {"formula": "MgMo2O4", "space_group": "Fd-3m", "share_of_atoms": 0.5, "formation_energy_eV_per_atom": -2.25, "structure_is_from": "the Materials Project"}], "energy_above_that_mixture_meV_per_atom": -8}, "notes_on_the_results": {"notes": ["Through its 6 O, Mg shares edges with 2 Mg and 4 Mo, and corners with 6 Ga. Through its 4 O, Ga shares corners with 6 Mg and 6 Mo. Through its 6 O, Mo shares edges with 4 Mg and 2 Mo, and corners with 6 Ga.", "Occupations of the d shells' natural orbitals, out of 1 for each spin, with U = 2.7 eV on Mo: Mo, majority 0.99, 0.98, 0.95, 0.30 × 2 and minority 0.27, 0.25, 0.15, 0.12, 0.10.", "A U works against bonds between atoms of Mo or W, and favours moments in their place. In our tests the U stretched the Mo–Mo pairs of four halides 0.6 to 0.7 Å beyond their measured lengths, which r²SCAN alone missed by 0.2 to 0.3. It stretched two other crystals' by 0.2, and left several as they were. In this crystal, atoms of Mo or W have moments, and their polyhedra share edges or faces. Not all such neighbours really bond. But if these do, their moments, their couplings and the gap may be false, and a form with shorter bonds may be more stable. An oxide may also seem much more stable than it is: of 36 with such moments, the U lowered the energy above the hull in 28, and by over 100 meV per atom in 11."]}, "run_times": {"relaxation_and_ground_state": ["The learned potential PET-MAD, first guess at the structure, which DFT may not use (14 atoms): 17 s on 4 vCPUs (AMD EPYC).", "Our DFT code, r²SCAN+U single point, 8 runs: from 7 s (14 atoms, 4×4×4 k-mesh, light settings) to 21 s (28 atoms, 36 k-points, spin-polarised, light settings) on 4 vCPUs (AMD EPYC), summing to 1.9 min.", "Our DFT code, r²SCAN+U single point, 8 runs (spin-polarised): from 10 s (28 atoms, 32 k-points, light settings) to 18 s (28 atoms, 120 k-points) on 16 vCPUs (AMD EPYC), summing to 1.8 min.", "Our DFT code, r²SCAN+U search for the lowest filling of the orbitals (14 atoms, 3×3×3 k-mesh, spin-polarised, light settings): 75 s on 4 vCPUs (AMD EPYC).", "Our DFT code, r²SCAN+U relaxation, 4 runs (spin-polarised): from 10 s (14 atoms, 4×4×4 k-mesh, 2 steps) to 25 s (28 atoms, 32 k-points, 7 steps) on 16 vCPUs (AMD EPYC), summing to 73 s.", "Our DFT code, r²SCAN+U single point with band energies, 2 runs (28 atoms, 120 k-points, spin-polarised): 19 s (bands at 21 k-points) and 27 s (bands at 80 k-points) on 16 vCPUs (AMD EPYC).", "Together these used 74 vCPU-minutes."]}}